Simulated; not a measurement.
{"material": "amorphous Nb₅₅Ti₂₄Hf₂₁ oxide", "family": "optical oxide films and glasses", "design": {"base": "Nb", "second": "Hf", "second_percent": 21, "third": "Ti", "third_percent": 24, "fourth": null, "fourth_percent": 0}, "nominal_atomic_percent": {"Hf": 6.41, "Nb": 16.79, "O": 69.47, "Ti": 7.33}, "method": "One cell of this glass, which learned potentials quenched from the melt and DFT then relaxed. One cell's values scatter about the glass's. Springs kept the hot anions from pairing. So fast a quench leaves more disorder than a real glass has, and the composition may really crystallise or unmix. VASP then calculated the cells in r²SCAN+rVV10 at one k-point, without spin. A cell counts as relaxed if no force is over 0.15 eV/Å. A learned potential proposes how the ions follow a strain or a field, and directions in which it slides are pinned. That can leave one cell's modulus a fifth too high. The moduli are Voigt's averages, an upper bound. Neighbours are counted within 1.32 times the cation's usual distance to its three nearest anions, and their means are over the cations. The mean bond length averages each kind of bond's median. The formation energy is from the elements' crystals and molecules, whose runs had their own cutoff and k-meshes, with no correction. The electrons' responses are plain r²SCAN's. The spectrum is of independent electrons on a finer mesh, with the empty bands raised by HSE06's shift. Tauc's line is fitted where α is 30,000 to 200,000 per cm, and no gap is given where it ends well below the cells' lowest transitions. The index is at 633 nm, from ε∞ in a finite field, with that spectrum's dispersion.", "check_against_measurements": {"summary": "Against measurements on dense films and bulk glasses of oxides and oxynitrides, this method's mean error, and its root-mean-square error in a change, were: density 1% low and 5% (45 cases); Young's modulus 18% low and 21% (29 cases); index 1% high and 3% (34 cases); dielectric constant κ 3% low and 37% (76 cases); Tauc gap 13% low and 23% (31 cases, and 1 with no value). Over amorphous materials of all sorts, they were 1% high and 2% for 50 bond lengths, and 1% high and 13% for 53 coordination numbers. No formation energy or thermal conductivity was compared.", "properties": {"density": {"bar": "met", "least_change_taken_as_resolved": "12%"}, "Young's modulus": {"bar": "missed, with an error in a change of 21% (23% among films), against a bar of 11% and 64% for predicting no change", "least_change_taken_as_resolved": "26%"}, "refractive index": {"bar": "missed, with an error in a change of 4.1% among films, against a bar of 3.5% and 19% for predicting no change", "least_change_taken_as_resolved": "7%"}, "dielectric constant κ": {"bar": "missed, with an error in a change of 37% (45% among films), against a bar of 15% and 90% for predicting no change", "least_change_taken_as_resolved": "57%"}, "Tauc gap": {"bar": "missed, with an error in a change of 23%, against a bar of 9% and 39% for predicting no change", "least_change_taken_as_resolved": "26%"}, "mean bond length": {"bar": "missed, with an error in a change of 2.7% among films, against a bar of 2% and 22% for predicting no change", "least_change_taken_as_resolved": "4%"}, "mean coordination number": {"bar": "missed, with an error in a change of 13% (15% among films), against a bar of 10% and 69% for predicting no change", "least_change_taken_as_resolved": "17%"}}}, "atoms_in_the_cell": {"Hf": 7, "Nb": 16, "O": 68, "Ti": 7}, "density_g_per_cm3": 5.695, "youngs_modulus_gpa": 122.673, "mean_coordination": 6.067, "mean_bond_length_angstrom": 2.02, "formation_energy_ev_per_atom": -3.156, "static_dielectric_constant": 24.187, "refractive_index": 2.28, "tauc_gap_ev": 4.115, "bulk_modulus_gpa": 94.518, "shear_modulus_gpa": 47.782, "electronic_dielectric_constant": 4.939, "hse06_gap_between_levels_at_gamma_ev": 4.107, "failures": [], "structure_from_the_learned_potential": {"cubic_cell_side_angstrom": 10.734, "positions_angstrom": {"Hf": [[5.817, 6.561, 3.478], [0.939, 6.583, 9.156], [10.659, 3.415, 3.559], [9.438, 0.418, 5.256], [0.126, 8.511, 4.194], [1.786, 0.501, 2.782], [10.717, 3.222, 0.228]], "Nb": [[7.271, 1.457, 0.895], [3.921, 0.69, 7.407], [8.57, 5.535, 5.458], [6.286, 10.207, 5.66], [7.606, 10.288, 8.478], [5.866, 6.708, 7.046], [4.268, 6.276, 9.834], [7.985, 7.19, 10.155], [3.512, 3.497, 4.61], [10.681, 3.172, 7.419], [0.597, 9.831, 7.716], [4.985, 9.572, 2.358], [8.145, 9.185, 2.361], [3.589, 3.879, 7.873], [10.249, 10.226, 0.1], [3.55, 2.273, 0.162]], "O": [[2.71, 7.613, 9.952], [4.46, 10.678, 5.726], [2.728, 5.369, 8.868], [3.985, 2.17, 8.855], [1.355, 6.423, 2.298], [2.132, 0.188, 7.149], [7.214, 2.591, 2.485], [0.444, 10.724, 4.126], [8.12, 10.155, 6.628], [3.982, 2.498, 6.436], [10.238, 1.368, 6.902], [10.539, 9.413, 6.055], [1.25, 10.032, 9.642], [9.927, 3.456, 9.021], [5.233, 6.163, 5.442], [10.382, 1.25, 10.467], [5.137, 4.898, 7.893], [7.635, 3.872, 5.871], [7.604, 6.65, 4.355], [0.765, 10.125, 1.413], [6.681, 7.925, 2.108], [2.948, 4.694, 6.165], [0.727, 2.197, 2.149], [6.317, 5.063, 2.115], [3.822, 0.067, 2.963], [4.12, 6.414, 1.031], [1.864, 7.118, 4.992], [4.608, 7.387, 8.272], [8.571, 6.037, 0.909], [5.371, 3.214, 4.337], [8.56, 4.366, 3.657], [1.688, 2.967, 7.736], [3.945, 5.363, 3.351], [7.291, 1.126, 5.107], [10.283, 4.117, 5.658], [0.206, 7.774, 0.038], [4.258, 9.044, 0.766], [9.756, 7.893, 2.521], [7.737, 6.231, 7.017], [3.9, 10.138, 8.884], [6.537, 10.474, 1.561], [4.44, 4.32, 10.484], [0.576, 5.407, 7.456], [9.309, 6.754, 9.056], [1.166, 8.129, 7.795], [6.135, 8.467, 6.33], [10.208, 6.594, 5.111], [6.294, 6.329, 9.926], [7.052, 8.661, 9.024], [8.926, 9.5, 4.089], [2.527, 2.036, 4.208], [4.397, 8.004, 3.424], [6.426, 9.683, 3.87], [6.0, 0.326, 7.653], [1.909, 8.832, 3.208], [0.437, 5.261, 10.587], [1.927, 3.009, 10.461], [9.645, 9.896, 8.763], [8.905, 0.141, 1.635], [7.786, 0.798, 9.849], [1.573, 4.433, 4.201], [8.514, 3.096, 0.512], [2.958, 0.586, 0.561], [3.687, 3.074, 1.921], [5.618, 1.9, 0.323], [10.171, 4.429, 1.901], [9.352, 2.059, 4.178], [8.594, 8.828, 0.387]], "Ti": [[1.089, 5.556, 5.698], [8.141, 4.367, 1.808], [2.647, 7.149, 3.322], [7.254, 2.825, 4.416], [2.95, 9.503, 10.222], [4.555, 4.694, 1.596], [10.602, 6.513, 1.247]]}}, "structure_relaxed_by_dft": {"cubic_cell_side_angstrom": 10.664, "positions_angstrom": {"Hf": [[6.059, 6.314, 3.419], [0.677, 6.523, 9.121], [0.456, 3.052, 3.61], [9.408, 0.615, 5.098], [0.198, 8.314, 4.062], [1.952, 0.418, 2.78], [0.07, 3.162, 0.262]], "Nb": [[7.232, 1.358, 0.819], [3.948, 0.647, 7.282], [8.481, 5.789, 5.489], [6.251, 9.984, 5.582], [7.619, 10.17, 8.33], [5.66, 6.499, 7.096], [4.026, 6.219, 9.637], [7.776, 7.133, 10.227], [3.646, 3.61, 4.747], [10.069, 3.293, 7.269], [0.59, 9.736, 7.566], [4.989, 9.235, 2.284], [8.1, 9.173, 2.345], [3.02, 3.613, 8.091], [10.225, 10.126, 0.074], [3.524, 2.099, 0.145]], "O": [[2.494, 7.543, 9.852], [4.485, 0.053, 5.556], [2.414, 5.363, 8.817], [3.955, 2.003, 8.818], [1.263, 6.94, 2.505], [2.127, 0.184, 7.101], [7.08, 2.521, 2.494], [0.495, 1.034, 4.118], [8.082, 9.904, 6.452], [3.839, 2.511, 6.524], [9.882, 1.429, 6.919], [10.645, 9.561, 5.795], [1.232, 9.919, 9.541], [9.846, 3.491, 9.044], [5.359, 5.887, 5.395], [10.365, 1.219, 10.361], [4.772, 5.015, 7.945], [8.471, 3.965, 6.328], [7.598, 7.092, 4.497], [0.671, 10.026, 1.509], [6.697, 7.741, 1.965], [2.837, 4.701, 6.247], [1.022, 2.225, 1.829], [6.343, 4.998, 1.806], [3.985, 10.604, 2.88], [3.81, 6.159, 0.981], [2.013, 7.064, 4.988], [4.479, 7.474, 8.284], [8.572, 5.901, 0.952], [5.458, 3.158, 4.602], [7.721, 4.718, 3.9], [1.406, 2.976, 7.608], [4.226, 5.099, 3.32], [7.316, 1.091, 5.025], [0.279, 3.875, 5.476], [0.088, 7.729, 0.093], [4.252, 8.798, 0.672], [9.53, 7.741, 2.521], [7.569, 6.352, 7.049], [3.9, 10.04, 8.794], [6.466, 10.315, 1.445], [4.346, 4.184, 10.233], [0.21, 5.404, 7.383], [9.106, 6.665, 9.118], [1.018, 7.989, 7.666], [5.786, 8.355, 6.232], [10.186, 6.531, 5.072], [6.135, 6.308, 9.886], [7.006, 8.605, 8.964], [9.192, 9.658, 3.867], [2.609, 2.286, 4.051], [4.408, 7.642, 3.332], [6.56, 9.518, 3.749], [6.011, 0.286, 7.515], [1.772, 9.369, 3.697], [0.465, 5.228, 0.064], [2.006, 3.007, 10.073], [9.597, 9.797, 8.623], [8.798, 0.23, 1.611], [7.76, 0.786, 9.723], [1.913, 4.769, 3.895], [8.545, 3.014, 0.619], [2.879, 0.429, 0.617], [3.716, 2.982, 1.784], [5.55, 1.834, 0.27], [10.08, 4.34, 2.276], [9.184, 2.46, 4.114], [8.526, 8.831, 0.388]], "Ti": [[1.17, 5.498, 5.779], [8.199, 4.289, 1.889], [2.757, 6.485, 3.428], [7.262, 2.758, 4.288], [2.938, 9.384, 10.102], [4.599, 4.57, 1.353], [10.497, 6.496, 1.348]]}}, "run_times": ["melt and quench on the learned potential PET-MAD-S 1.6 (with VASP's single points, to correct its pressure), 6 runs (98 to 102 atoms): 9,614 to 14,317 s each on 4 vCPUs (AMD EPYC).", "r²SCAN+rVV10 relaxation in VASP, 6 runs (98 to 102 atoms): 704 to 7,485 s each on 16 vCPUs (AMD EPYC).", "r²SCAN response to a field in VASP, 4 runs (98 to 102 atoms): 1,943 to 2,990 s each on 16 vCPUs (AMD EPYC).", "r²SCAN+rVV10 force constants in VASP, 4 runs (98 to 102 atoms): 644 to 1,287 s each on 16 vCPUs (AMD EPYC, Intel Xeon).", "r²SCAN+rVV10 elastic constants in VASP, 6 runs (98 to 102 atoms): 925 to 5,746 s each on 16 vCPUs (AMD EPYC, Intel Xeon).", "HSE06 levels in VASP, 4 runs (98 to 102 atoms): 232 to 409 s each on 16 vCPUs (AMD EPYC, Intel Xeon).", "r²SCAN optical spectrum in VASP, 4 runs (98 to 102 atoms): 579 to 1,600 s each on 16 vCPUs (AMD EPYC, Intel Xeon)."]}